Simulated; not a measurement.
{"step": "Ir(CH2CHCH2)3* → Ir(CH2CHCH2)2(CH2CCH2)* + H*", "covered_by": "CO*, 9 in the cell, or 5.6 a nm²", "face": "Ir(111)", "about": "Part of a network of reactions for the thermal atomic layer deposition of Ir on itself. The slab was cut from the crystal at rev-vdW-DF2's lattice (a = 3.859 Å), and is 11.1 Å thick, with its lowest 67% of atoms held. In rev-vdW-DF2's tests of this slab with Cl, CO and an adatom, a finer k-mesh than the energies' moved an energy of adsorption by up to 0.02 eV (1.0%), a wider cell (where the site was the same) by 0.05 eV (2.3%), and more held layers by 0.06 eV (2.9%), where the percentages are of those energies' mean size.", "method": "Plane-wave PAW DFT in our DFT code. rev-vdW-DF2 made the structures and vibrations, from starts that learned potentials proposed, and r²SCAN+rVV10, optB88-vdW and RPBE are single points on those structures. optB88-vdW is close kin to rev-vdW-DF2, so their agreement shows little. RPBE has no dispersion, so it binds large fragments too weakly, to the slab and to each other. A star marks what is adsorbed. Energies are electronic, with no zero-point energy unless they say so. PET-MAD ran with D3 dispersion. The slab is Ir150, with its lowest 100 atoms held, in a cell of 1.61 nm² by 32.5 Å, with a dipole correction. Its k-mesh is 2×2 shifted for structures and 3×3 shifted for energies, which are extrapolated from a Gaussian smearing of 0.2 eV. Each energy had a search for lower electronic states. rev-vdW-DF2's also tested for a magnet, and the other methods have spin only where it found one. In a bond or a structure the slab's atoms are marked (s) and the layer's (l), and z is from the slab's highest atom under the layer alone. Atoms count as bonded within 1.22 times the sum of their covalent radii plus 0.1 Å, and hollows of different stacking aren't told apart. Wavenumbers are with the slab held still, so by the reduced mass the stretch of a bond to one of its atoms is too low, by up to about half where that atom is much the lighter. The layer is held still too, so the stretch of a heavy atom's bond to one of its light atoms can be several times too low. The layer's copies are spectators, and whatever the equation names is added to them. Every structure has that same count, which stay whole on the slab but are arranged anew, and its energy is taken against the layer alone, as its own search arranged it, which needn't be the lowest way. What is added can squeeze the spectators into the rest of a small cell, which can cost more than on a wide face at this coverage. Only a metal atom that is added, bare or in a complex, may bond to spectators, and not if one of its ligands is their like. Any other bond to one counts as another species, and so as another step. Whether such a layer would form, or last at a process's temperature, isn't tested here. Each reactant and product is at its lowest found, in a cell of its own with the whole layer. But Ir(CH2CHCH2)3* was sought by landing the free molecule, so a lower form may lie behind a barrier. A path may pass through such a form, and the values still count from the given one.", "the_layer_alone_in_rev-vdW-DF2": {"copies_by_their_bonds": {"C to 1 Ir": 9}}, "search": "The learned potential PET-MAD began 18 scans and 40 guesses with the bonds half made, tried tops in 64 further arrangements of the spectators, and refined the lowest. DFT tried 3 of its lowest paths, and a lower one may exist. Moves between sites, of the spectators too, are taken to be faster than the step.", "known_errors": ["Against 15 barriers of small molecules on Ru, Rh, Ir and NiAl, derived from measurements (three are those of functionals that match molecular beams, one of them RPBE), the mean absolute error was 0.41 eV (46% of the mean size) in rev-vdW-DF2, 0.50 (55%) in r²SCAN+rVV10, 0.35 (39%) in optB88-vdW and 0.16 (18%) in RPBE. On average rev-vdW-DF2 put the 7 from the gas 0.56 eV (77%) too low, the 5 splittings on the surface 0.29 eV (31%) too low and the 3 recombinations 0.28 eV (22%) too high. In rev-vdW-DF2, 29 differences between them of over 0.2 eV (0.87 on average) were 58% off, and 86% had the right sign. So rev-vdW-DF2 missed our pass mark (0.2 eV and 25%, with differences under 50% off and 85% right in sign). RPBE met it. Trends between faces are barely tested. No measured case had a halogen, a precursor or a large ligand, or was on Mo or a silicide.", "In all 26 whole reactions that were checked against tabulated enthalpies (of metal halides, carbonyls and RuO₄), all four methods put the way from the gaseous precursor to the film too far uphill, by a mean 1.6 to 1.9 eV a molecule (47% to 57% of the mean size). Their spread doesn't show this error, and how it's shared among the steps is unknown.", "That check is of clean faces. Among spectators only two values were checked, water's binding among O on Ru and CO's barrier to burning among O on Rh (with 0.44 of a layer, against the measured 0.5), and the mean absolute error was 0.18 eV (20% of the mean size) in rev-vdW-DF2, 0.33 (37%) in r²SCAN+rVV10, 0.18 (21%) in optB88-vdW and 0.27 (30%) in RPBE. These are too few for a pass.", "A lower arrangement may exist. A fragment that is no step's reactant has seldom had such a start.", "Of 161 random states and tops on covered faces, a search twice as long from another seed found one lower by over 0.1 eV for 29 (18%), by 1.12 eV at most, and only a higher one for 25. It found one for 1 of the 2 that had none.", "In 14 random cases with no spin in the narrower cells, VASP's r²SCAN+rVV10 gave the saddles' heights over their two ends within 0.008 eV of this program's on average (1.0% of their mean size), and 0.04 eV at worst."], "outcome": "The top is a saddle that was converged on DFT's forces, with a negative curvature along its mode. DFT relaxations from its two sides gave the structures before and after it. Those could stop at 0.05 eV/Å, so either may be a shelf and no true minimum.", "top_above_the_reactants_eV": {"covered": {"rev-vdW-DF2": 0.63, "r²SCAN+rVV10": 0.55, "optB88-vdW": 0.67, "RPBE": 1.07, "range": "0.52 eV, 71% of their mean size (0.12 eV without RPBE)"}, "clean": {"rev-vdW-DF2": 0.48, "r²SCAN+rVV10": 0.42, "optB88-vdW": 0.5, "RPBE": 0.49}}, "top_above_the_free_molecule_eV": {"covered": {"rev-vdW-DF2": -0.62, "r²SCAN+rVV10": -1.04, "optB88-vdW": -0.76, "RPBE": 1.63, "range": "2.67 eV, 264% of their mean size (0.42 eV without RPBE)", "signs": "differ, but only by RPBE's"}, "clean": {"rev-vdW-DF2": -1.0, "r²SCAN+rVV10": -1.38, "optB88-vdW": -1.03, "RPBE": 0.55}}, "rise_of_the_top_from_the_clean_face_eV": {"rev-vdW-DF2": 0.38, "r²SCAN+rVV10": 0.34, "optB88-vdW": 0.27, "RPBE": 1.08, "range": "0.81 eV, 157% of their mean size (0.11 eV without RPBE)", "signs": "agree"}, "rates": {"about": "By transition-state theory, at kT/h over the highest in free energy of the top and the two sides, with no tunnelling, diffusion or count of equivalent paths. Where two fragments meet, a constant is per site, and is to be multiplied by both coverages. The adsorbate's atoms vibrate harmonically on a rigid slab, with imaginary modes and those under 50 cm⁻¹ raised to that, which understates the entropy of what is loosely bound. They leave out the layer's own vibrations and the entropy of its arrangements. The products apart have no energy here, so no rise to them is counted.", "°C": [200, 300, 400], "forward": {"rev-vdW-DF2_zero_point_change_to_the_top_eV": -0.19, "rev-vdW-DF2_prefactor_over_the_top_at_300_°C_per_s": "5.0e+12", "log10_rate_constant_per_s": {"rev-vdW-DF2": [8.0, 8.9, 9.5], "r²SCAN+rVV10": [8.8, 9.6, 10.1], "optB88-vdW": [7.5, 8.5, 9.2], "RPBE": [3.3, 5.0, 6.2], "range": [5.5, 4.6, 3.9], "range_without_RPBE": [1.3, 1.1, 0.9]}}, "from_the_gas": {"about": "Of an ideal gas that is trapped at every collision, and then either leaves or takes this step, on 15 sites a nm². It assumes a free way to where the path begins, which may be a ready hole in the layer, so the real chance may be orders of magnitude lower.", "collisions_per_site_and_s_at_10_Pa": [4500.0, 4100.0, 3800.0], "log10_chance_per_collision_if_the_way_in_is_free": {"rev-vdW-DF2": [0.0, 0.0, -0.1], "r²SCAN+rVV10": [0.0, 0.0, 0.0], "optB88-vdW": [0.0, 0.0, 0.0], "RPBE": [-21.4, -18.5, -16.4], "range": [21.4, 18.5, 16.4], "range_without_RPBE": [0.0, 0.0, 0.1]}}}, "in_rev-vdW-DF2": {"apart": {"Ir(CH2CHCH2)3*": "C to 1 Ir", "H*": "H to 1 Ir"}, "along_the_path": {"before": {"eV_against_the_top_on_the_structures_mesh": -0.39, "parting_C21–H22_Å": 1.11, "bonded": "C to 1 Ir (×2)"}, "top": {"eV_against_the_top_on_the_structures_mesh": 0.0, "parting_C21–H22_Å": 1.63, "bonded": "C to 1 Ir (×2); H to 1 Ir"}, "after": {"eV_against_the_top_on_the_structures_mesh": -0.68, "parting_C21–H22_Å": 2.69, "bonded": "C to 1 Ir (×2); H to 1 Ir"}}, "at_the_top": {"bonds_to_the_slab_Å": {"C18–Ir(s)": [2.13], "H22–Ir(s)": [1.7], "C23–Ir(s)": [2.15]}, "own_bonds_Å": {"Ir1–C2": 2.27, "Ir1–C5": 2.16, "C2–C5": 1.41, "Ir1–C7": 2.13, "C5–C7": 1.43, "Ir1–C10": 2.12, "Ir1–C13": 2.17, "C10–C13": 1.44, "Ir1–C15": 2.19, "C13–C15": 1.41, "Ir1–C21": 2.07, "C18–C21": 1.47, "C21–C23": 1.47}, "bader_charge_e": 0.28, "bader_charges_e": {"Ir1": 0.6, "C2": -0.12, "C5": -0.05, "C7": -0.17, "C10": -0.07, "C13": -0.06, "C15": -0.07, "C18": -0.11, "C21": -0.16, "C23": -0.11}, "work_function_eV": {"the_layer_alone": 6.1, "with_it": 4.81}, "wavenumbers_cm-1": "461i 36 39 52 74 78 98 113 153 161 207 241 277 294 347 361 392 426 447 450 476 519 525 585 628 653 704 731 759 765 784 807 887 897 903 918 927 943 959 968 974 992 997 1000 1021 1036 1158 1171 1180 1212 1212 1214 1361 1373 1376 1381 1402 1428 1451 1471 1477 2909 2919 2966 3014 3025 3034 3040 3055 3057 3082 3092 3110 3121 3128", "to_the_nearest_spectators_Å": ["H20–C(l) 2.44", "H16–O(l) 2.76", "H9–C(l) 2.98"], "structure_Å": "Ir1 0.00 0.00 3.97; C2 1.80 0.34 5.32; H3 2.27 1.20 4.84; H4 1.69 0.40 6.40; C5 1.81 -0.93 4.70; H6 1.65 -1.83 5.29; C7 1.75 -0.99 3.27; H8 2.29 -0.23 2.69; H9 1.67 -1.96 2.77; C10 -1.18 -0.27 5.70; H11 -1.72 -1.22 5.74; H12 -0.58 -0.05 6.60; C13 -1.75 0.81 4.95; H14 -2.70 0.70 4.43; C15 -0.88 1.88 4.67; H16 -1.15 2.60 3.90; H17 -0.18 2.26 5.42; C18 -2.38 0.35 1.96; H19 -3.31 -0.14 2.30; H20 -2.33 1.38 2.33; C21 -1.22 -0.46 2.36; H22 -0.02 0.26 1.52; C23 -1.28 -1.87 1.99; H24 -0.49 -2.51 2.40; H25 -2.27 -2.28 2.26; Ir(s) -2.55 0.43 -0.17; Ir(s) 0.17 0.41 -0.17; Ir(s) -1.19 -1.96 -0.15; C(l) -4.09 2.98 1.81; O(l) -0.36 5.07 2.94; C(l) 2.71 -4.58 1.82"}}, "notes": ["Ir(CH2CHCH2)3* is bound differently on the clean face (C to 1 Ir (×2)), so the two faces' values are of unlike states.", "The two faces' tops are bound in unlike ways, so their difference includes a change of path.", "In RPBE the reactant lies above the free molecule at this structure, so barriers and rates from that state mean little there."], "doubts": ["The barrier to getting through the layer from the gas has no estimate here, and may be what limits this step."], "run_times": ["a search for a fragment's layers with the learned potential PET-MAD (212 atoms): 5,103 s on 16 vCPUs (AMD EPYC).", "anneals by molecular dynamics, and relaxations with a learned potential, and not DFT (168 atoms): 141 s on one shared H100.", "relaxations with a learned potential, and not DFT (168 atoms): 1 s on one shared H100.", "rev-vdW-DF2 relaxation of a slab in our DFT code, 4 runs (168 atoms): 200 to 463 s each on 16 vCPUs (AMD EPYC, Intel Xeon).", "a run of our DFT code that needed more memory, 3 runs (168 to 193 atoms): 340 to 475 s each on 16 vCPUs (AMD EPYC, Intel Xeon).", "rev-vdW-DF2 single point on a slab in our DFT code, with a search for lower electronic states, 2 runs (168 atoms): 722 to 909 s each on 32 vCPUs (AMD EPYC, Intel Xeon).", "a search for a fragment's poses with the learned potential PET-MAD (175 atoms): 2,022 s on 16 vCPUs (AMD EPYC).", "a search for a step's saddles with the learned potential PET-MAD, 2 runs (175 to 193 atoms): 3,866 to 4,034 s each on 16 vCPUs (AMD EPYC, Intel Xeon).", "a search for a fragment's poses among spectators with the learned potential PET-MAD (193 atoms): 969 s on 16 vCPUs (Intel Xeon).", "rev-vdW-DF2 search for a saddle and its ends in our DFT code, with the learned potential PET-MAD choosing the steps (193 atoms): 4,915 s on 16 vCPUs (Intel Xeon).", "r²SCAN+rVV10 single point on a slab in our DFT code, with a search for lower electronic states, 2 runs (168 to 193 atoms): 895 to 2,538 s each on 16 vCPUs (AMD EPYC, Intel Xeon).", "optB88-vdW single point on a slab in our DFT code, with a search for lower electronic states, 2 runs (168 to 193 atoms): 353 to 706 s each on 16 vCPUs (Intel Xeon).", "RPBE single point on a slab in our DFT code, with a search for lower electronic states, 2 runs (168 to 193 atoms): 244 to 269 s each on 16 vCPUs (AMD EPYC).", "rev-vdW-DF2 single point on a slab in our DFT code, with a search for lower electronic states (168 atoms): 229 s on 16 vCPUs (Intel Xeon).", "a run of our DFT code that needed more memory (193 atoms): 1,070 s on 32 vCPUs (Intel Xeon).", "rev-vdW-DF2 single point on a slab in our DFT code, with a search for lower electronic states (193 atoms): 942 s on 60 vCPUs (AMD EPYC).", "rev-vdW-DF2 force constants of an adsorbate by finite differences in our DFT code, 5 runs (193 atoms): 1,710 to 2,837 s each on 16 vCPUs (AMD EPYC, Intel Xeon)."]}